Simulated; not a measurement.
{"material": "amorphous Si₆₄Al₃₆ oxynitride with 52% N", "nominal_atomic_percent": {"Al": 14.73, "N": 30.73, "O": 28.36, "Si": 26.18}, "how_its_cells_were_made": "The learned potential PET-MAD-S 1.6 cooled 6 melts of about 100 atoms (starting temperature 3700 to 4100 K) at 82 to 91 K/ps, with its pressure corrected to DFT's, to 45% of their starting temperature, and then to 300 K in a few ps. VASP, in r²SCAN+rVV10 without spin, then relaxed each glass's atoms and volume at 0 K. Springs kept the hot anions from pairing. So fast a quench leaves more disorder than a real glass has, and the composition may really crystallise or unmix.", "cell": "Number 5 of 6. One cell's values scatter about the glass's.", "atoms_in_the_cell": {"Al": 15, "N": 31, "O": 28, "Si": 26}, "structure": {"method": "A learned potential's quench, last relaxed in r²SCAN+rVV10 by our DFT code.", "cubic_cell_side_angstrom": 10.418, "positions_angstrom": {"Al": [[3.81, 3.53, 4.54], [3.83, 6.15, 9.62], [10.4, 5.11, 1.32], [5.95, 7.4, 1.31], [1.57, 5.46, 8.42], [1.5, 1.04, 8.31], [1.52, 5.53, 5.17], [0.53, 2.77, 3.8], [0.26, 2.17, 0.69], [6.51, 5.51, 9.69], [9.36, 6.54, 6.44], [4.1, 0.33, 9.3], [4.34, 1.54, 6.53], [5.9, 2.38, 10.23], [2.95, 3.1, 10.25]], "N": [[3.67, 1.6, 4.77], [8.63, 2.66, 7.54], [3.23, 3.93, 1.44], [9.7, 8.31, 6.04], [8.25, 4.91, 9.54], [4.52, 7.92, 4.69], [1.28, 5.98, 2.29], [2.01, 3.98, 4.2], [0.82, 9.66, 8.26], [10.39, 5.77, 7.67], [4.6, 4.94, 3.49], [3.12, 4.46, 8.97], [3.47, 0.11, 2.65], [9.04, 2.2, 10.2], [10.05, 0.64, 1.48], [3.04, 9.46, 10.03], [0.61, 3.45, 1.99], [9.62, 2.9, 5.06], [6.9, 1.23, 1.08], [6.07, 3.72, 1.13], [8.04, 9.55, 0.47], [6.1, 0.94, 6.94], [5.14, 5.91, 8.15], [5.31, 9.11, 1.33], [5.86, 10.3, 9.33], [0.97, 1.01, 3.77], [6.53, 3.1, 8.72], [5.01, 5.97, 0.57], [2.03, 7.17, 4.59], [8.24, 9.36, 8.22], [5.85, 8.6, 6.93]], "O": [[0.87, 8.88, 2.74], [8.93, 5.37, 2.12], [7.87, 5.05, 4.42], [7.91, 2.78, 3.15], [2.91, 8.25, 7.18], [2.55, 9.74, 5.21], [0.44, 5.13, 10.03], [6.96, 7.34, 10.09], [2.29, 7.01, 9.22], [1.57, 2.02, 9.89], [7.73, 6.52, 7.19], [4.23, 1.88, 10.18], [7.28, 8.44, 4.83], [6.26, 6.86, 2.92], [5.74, 5.99, 5.64], [9.09, 7.47, 3.51], [0.92, 2.22, 7.17], [2.58, 5.41, 6.72], [3.28, 0.94, 7.83], [4.26, 3.46, 6.45], [6.84, 3.08, 5.65], [9.11, 10.01, 3.78], [5.42, 2.16, 3.1], [3.05, 7.89, 1.98], [10.13, 5.69, 4.93], [9.5, 7.38, 9.71], [9.57, 0.48, 6.46], [5.75, 10.32, 4.41]], "Si": [[9.6, 5.83, 9.15], [5.26, 6.41, 4.12], [4.73, 0.81, 3.59], [2.19, 8.64, 8.67], [3.93, 4.74, 7.46], [8.07, 3.44, 4.65], [6.59, 9.91, 7.82], [9.75, 9.5, 7.27], [6.4, 10.05, 0.5], [8.27, 3.25, 9.09], [2.99, 8.2, 5.51], [8.61, 0.76, 0.64], [9.03, 5.89, 3.63], [6.69, 2.55, 2.17], [8.24, 8.39, 9.67], [1.75, 7.49, 2.92], [4.75, 4.67, 1.75], [0.03, 10.29, 2.91], [6.16, 6.83, 6.99], [6.98, 2.4, 7.16], [5.82, 8.91, 5.21], [1.99, 4.43, 2.49], [8.86, 8.65, 4.6], [9.86, 2.09, 6.53], [2.47, 0.46, 4.08], [3.6, 9.28, 1.36]]}}, "density": {"method": "The volume that VASP's r²SCAN+rVV10 gave after the learned potential's quench.", "known_error": "It was 4% from the measured density (root mean square) in 45 oxide glasses and dense films.", "g_per_cm3": 2.96}, "thermal_conductivity": {"method": "Calculated by the harmonic theory of Allen and Feldman, in r²SCAN+rVV10 without spin, by our plane-wave PAW DFT code. That relaxed the cell's atoms again at its volume, to 0.003 eV/Å, and found its force constants by perturbation theory, at 500 eV and Γ. They were interpolated to 4×4×4 wavevectors, with the long-ranged forces of the Born charges. A mode's diffusivity sums its couplings to the others by the heat flux, and we gave that sum's delta function a Gaussian's standard deviation of 1.7 meV, which is four spacings of the lower half of the modes. The modes have Bose–Einstein statistics, and the structure is frozen at every temperature. Anharmonicity, the long free paths of sound waves, any electrons' heat and a film's interfaces are left out.", "known_error": "It usually reads low, and it failed its check on films. For about 55 bulk oxide glasses at room temperature, it gave a median 0.8 of the measured value, and 0.65 to 1.1 for eight in ten. About a quarter of those were measured as diffusivities, which we multiplied by our own heat capacities. For 19 oxide and nitride films the median was 0.8 too, but that range was 0.5 to 1.6, and it predicted the changes between one laboratory's films no better than assuming none. In–Zn and In–Ga–Zn oxides read 0.45 to 0.75, and no oxide of Hf or Zr could be checked. Other temperatures are nearly unchecked, and the cold values can be much lower still, as Si₃N₄'s was at 100 K.", "cautions": ["Some of these results are doubtful; see the notes after them."], "at_300_k_w_per_m_k": 1.31, "along_x_y_and_z_at_300_k_w_per_m_k": [1.31, 1.34, 1.3], "by_temperature_w_per_m_k": {"100 K": 0.521, "150 K": 0.812, "200 K": 1.03, "250 K": 1.19, "300 K": 1.31, "400 K": 1.48, "500 K": 1.57, "600 K": 1.64}, "notes_on_the_results": {"cautions": ["In this cell, halving or doubling the Gaussian changes the value at 100 K by 12%."]}}, "dielectric_response": {"method": "Perturbation theory in r²SCAN+rVV10 by our DFT code, on a shifted 2×2×2 mesh, with the ions' part from the harmonic modes at Γ. One soft mode can dominate that part in a cell.", "known_error": "These weren't themselves checked against measurements. In 356 oxide cells both constants were a median 2% above those of a method in VASP, whose static constant erred by about 25% against measured oxides. That one was 1.6 to 1.8 times too high for five of nine films with much La or Zr, and only 0.4 to 0.6 of the four highest measured constants, those of Nb₂O₅, SrTa₂O₆, LaLuO₃ and a bismuth borate.", "electronic_dielectric_constant": 3.37, "static_dielectric_constant": 7.95, "mean_born_charges_e": {"Al": 2.76, "N": -2.28, "O": -1.95, "Si": 3.22}}, "run_times": ["r²SCAN+rVV10 relaxation, perturbation theory with a field and Allen–Feldman sums in our DFT code (100 atoms): 365 s on 16 vCPUs (AMD EPYC)."]}